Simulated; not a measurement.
{"formula": "Mg8SnBi2", "space_group": "C2/m", "property": "optical response and colour of a metal", "method": {"name": "r²SCAN", "program": "dft", "known_error": "In our tests on 21 metals, its reflectance near 633 nm missed the measured one by 4 percentage points in the median, but by 19 to 28 in copper, TiN and AuAl₂, and in an earlier test by 38 in VN."}, "notes": ["The spectrum is that of independent particles, without local fields or spin–orbit coupling. The free electrons' damping isn't calculated, but taken as 0.1 eV. The transitions between bands are smeared by 0.1 eV, and their lifetimes, which would smooth peaks and dips, are left out.", "A reflectance is a flat surface's at normal incidence, and the colour is that of its mirror reflection in daylight. They and ε are means over polarisations. The film is free-standing and has that mean ε, and the sunlight is AM1.5G. The sphere is far smaller than the wavelength, and a value for a range is a mean over photon energy. The dip is the lowest clear local minimum from 390 to 750 nm, and its place is only rough.", "The lowest plasmon is taken as the first energy at which ε₁ rises through zero with an ε₂ under 2, or under 5 if that zero is sharp. The strongest peak of energy loss can lie far higher. Over 8 eV ε₁ often grazes zero, so the plasmon can be many eV wide, and another zero could have counted. Its energy hasn't been tested against measurement."], "values": {"unscreened_plasma_energy_of_free_electrons_eV": 4.73, "least_unscreened_plasma_energy_over_polarisations_eV": 4.16, "polarisation_of_plasmon_and_onset": "in the direction in which the crystal conducts best", "lowest_plasmon_eV": 12.3, "interband_onset_eV": null, "reflectance_percent": {"450 nm": 70, "550 nm": 68, "633 nm": 67, "650 nm": 66}, "permittivity_at_633_nm": {"ε1": -11, "ε2": 30}, "dip_in_reflectance": {"wavelength_nm": 740, "reflectance_percent": 65}, "interband_ε2": {"0.5 eV": 95, "0.75 eV": 55, "1 eV": 42, "1.25 eV": 37, "1.5 eV": 33, "2 eV": 29, "3 eV": 13, "5 eV": 2.9}, "plasmonic_quality_−ε1/ε2_at_633_nm": 0.36, "colour_CIELAB": {"L*": 86, "a*": 0, "b*": -2, "C*": 2}, "sunlight_absorbed_by_an_opaque_piece_percent": 30, "daylight_through_a_10_nm_film_percent": 15, "width_of_hyperbolic_range_eV": 0.0, "absorption_of_a_small_sphere_in_water_um2_per_um3": {"400 to 700 nm": 11, "700 to 1350 nm": 4.0}, "mean_interband_ε2_from_800_to_2500_nm": 48}, "structure": {"cell": {"a": 16.139, "b": 4.485, "c": 7.6, "beta": 105.63}, "sites": [["Mg", "4i", 0.0924, 0, 0.4501], ["Mg", "4i", 0.1755, 0, 0.9065], ["Mg", "4i", 0.3702, 0, 0.8285], ["Mg", "4i", 0.4602, 0, 0.2801], ["Sn", "2a", 0, 0, 0], ["Bi", "4i", 0.2717, 0, 0.3077]], "relaxed_in": "r²SCAN", "starting_structure": "a calculated one from the Alexandria database"}, "ground_state": {"method": "r²SCAN", "program": "dft", "energy_above_hull_meV_per_atom": 113, "magnetic_order": "none"}, "notes_on_the_results": {"notes": ["The free electrons' plasma energy is 4.73 eV (5.0 along b, 4.9 at 7° from a and 4.2 nearly perpendicular to the ab plane). The plasmon is given for light polarised in the direction in which the crystal conducts best. With the transitions between bands, the lowest plasmon lies at 12.30 eV, where that polarisation's ε₁ rises through zero and ε₂, with the free electrons' part, is 0.21.", "For light polarised in the direction in which the crystal conducts best, the ε₂ of the transitions between bands is already over 1 at 0.3 eV, the lowest energy that is looked at, so no onset is given. A clear window, in which it stays under 1 just above the plasmon, is looked for only where the plasmon lies under 5 eV.", "At 633 nm, by axis, ε is −20 + 31i at 34° from a, −10 + 30i at 19° from c and −1.6 + 28i along b. Depending on the polarisation, the reflectance runs from 60 to 74%, a contrast of 14 points.", "The absorption of a small sphere of it in water has no strong, clear peak between 0.5 and 5 eV, but rises to 107 μm² per μm³ by 5 eV. The sphere's plasmon needs ε₁ near −3.5 and a small ε₂."]}, "run_times": {"this_property": ["r²SCAN single point with independent-particle optics (11 atoms, 240 k-points, 120-point k-mesh for the optics, 138 bands, k·p interpolation between the k-points): 36 s on 16 vCPUs (AMD EPYC)."]}}